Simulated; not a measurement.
{"formula": "Ra2CrNpO6", "space_group": "Fm-3m", "property": "magnetic ground state among collinear orders", "method": {"name": "r²SCAN+U (U = 1 eV on Cr and 1 eV on Np)", "program": "dft", "known_error": "On oxides and halides with a U in our tests, it told rightly whether a magnet has a net moment or is an antiferromagnet in 158 of 184, missed measured ordered moments by 0.3 μB on average, and gave an order to 10 of 11 that really have none."}, "notes": ["The moments are spins alone, and a site's is that within a sphere whose radius is about 0.4 of its atom's shortest bond.", "The values with spin–orbit coupling rest on a further run, with no atom moved and the spins started along c. All the others leave it out. A small change in an actinide's spin doesn't show that the coupling matters little.", "Nearly all the compounds of Ra from which the hull is built are copies of like elements' compounds, so a missing competing phase is likelier than usual.", "The moments on neptunium are the spins alone, without the orbital moment, which opposes the spin and is usually as large or larger. The real moments on neptunium, and their order, may be quite different, or they may vanish.", "In our tests on oxides, the gap in r²SCAN with a U missed measured ones by 0.5 eV on average, and was about as often too wide as too narrow.", "With spin–orbit coupling a gap in r²SCAN+U is usually too narrow, so it needn't be nearer the real one than the gap without."], "caution": "Some of these results are doubtful; see the notes after them.", "values": {"magnetic_order": "ferrimagnetic", "kind_of_order_is_decided_in_this_method": true, "net_moment_μB_per_formula_unit": 1.0, "magnetisation_T": 0.079, "site_moments_μB": {"Cr": 2.49, "Np": -1.81}, "with_spin_orbit": {"sizes_of_spin_moments_μB": {"Cr": 2.49, "Np": 1.67}, "net_spin_moment_μB_per_formula_unit": 1.12}, "without_it_on_the_same_k_points": {"sizes_of_spin_moments_μB": {"Cr": 2.49, "Np": 1.81}, "net_spin_moment_μB_per_formula_unit": 1.0}, "list_of_orders": [{"order": "the ground state's order (spins opposed in all of the Cr–Np pairs at 4.20 Å and none of the Cr–Cr pairs at 5.93 Å)", "energy_meV_per_magnetic_atom": -15.6}, {"order": "spins opposed in 2/3 of the Cr–Np pairs at 4.20 Å and 2/3 of the Cr–Cr pairs at 5.93 Å", "energy_meV_per_magnetic_atom": -13.0}, {"order": "spins opposed in half of the Cr–Np pairs at 4.20 Å and 2/3 of the Cr–Cr pairs at 5.93 Å", "energy_meV_per_magnetic_atom": -10.3}, {"order": "parallel spins", "energy_meV_per_magnetic_atom": 0}]}, "structure": {"cell": {"a": 8.401}, "sites": [["Ra", "8c", 0.25, 0.25, 0.25], ["Cr", "4a", 0, 0, 0], ["Np", "4b", 0.5, 0.5, 0.5], ["O", "24e", 0.2435, 0, 0]], "relaxed_in": "r²SCAN+U (U = 1 eV on Cr and 1 eV on Np)", "starting_structure": "a guess, made by putting other elements into another crystal's structure, with its cell estimated from like compounds, by learned potentials and a fit to DFT's volumes"}, "ground_state": {"method": "r²SCAN+U", "program": "dft", "energy_above_hull_meV_per_atom": 0}, "notes_on_the_results": {"notes": ["By their coarse meshes of k-points, the list's energies can be several meV off.", "Spins are opposed in all of the Cr–Np pairs at 4.20 Å and in none of the Cr–Cr pairs at 5.94 Å. The pairs that O bridges at over 140° are Cr–O–Np at 4.20 Å (180°), all opposed.", "This is the lowest state found from seven collinear starts. The list's distances and energies, per Cr or Np atom, are from rougher runs with fewer k-points, on the structure relaxed from parallel spins. With the two compared states relaxed and with the full k-points, this state lies 16.1 meV per Cr or Np atom below parallel spins. The list leaves out further states, from −9.5 up.", "An order of the f orbitals strains the crystal by up to 0.4%, which is averaged out in the structure that is given.", "The electrons with a U may settle in several states, and this is the lowest that a search found in this cell. The orbitals with a U have less symmetry than the starting structure, and the atoms were free to follow. A run that starts from free atoms' orbitals, with high parallel spins, ends instead in a metal. Before DFT's relaxation, which may have begun from a structure that a learned potential had relaxed, that lies 67 meV per atom above the lowest state that a search of the orbitals finds."]}}